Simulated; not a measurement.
{"material": "amorphous Al₇₂La₂₈ oxide", "family": "amorphous high-κ oxides", "design": {"base": "Al", "second": "La", "second_percent": 28, "third": null, "third_percent": 0, "fourth": null, "fourth_percent": 0, "nitrogen": 0}, "nominal_atomic_percent": {"Al": 28.8, "La": 11.2, "O": 60.0}, "method": "One cell of this glass, which learned potentials quenched from the melt and DFT then relaxed. One cell's values scatter about the glass's. Springs kept the hot anions from pairing. So fast a quench leaves more disorder than a real glass has, and the composition may really crystallise or unmix. VASP then calculated the cells in r²SCAN+rVV10 at one k-point, without spin. A cell counts as relaxed if no force is over 0.15 eV/Å. A learned potential proposes how the ions follow a strain or a field, and directions in which it slides are pinned. That can leave one cell's modulus a fifth too high. The moduli are Voigt's averages, an upper bound. Neighbours are counted within 1.32 times the cation's usual distance to its three nearest anions, and their means are over the cations. The mean bond length averages each kind of bond's median. The formation energy is from the elements' crystals and molecules, whose runs had their own cutoff and k-meshes, with no correction. The electrons' responses are plain r²SCAN's. The spectrum is of independent electrons on a finer mesh, with the empty bands raised by HSE06's shift. Tauc's line is fitted where α is 30,000 to 200,000 per cm, and no gap is given where it ends well below the cells' lowest transitions. The index is at 633 nm, from ε∞ in a finite field, with that spectrum's dispersion.", "check_against_measurements": {"summary": "Against measurements on dense films and bulk glasses of oxides and oxynitrides, this method's mean error, and its root-mean-square error in a change, were: density 1% low and 5% (45 cases); Young's modulus 18% low and 21% (29 cases); index 1% high and 3% (34 cases); dielectric constant κ 3% low and 37% (76 cases); Tauc gap 13% low and 23% (31 cases, and 1 with no value). Over amorphous materials of all sorts, they were 1% high and 2% for 50 bond lengths, and 1% high and 13% for 53 coordination numbers. No formation energy or thermal conductivity was compared.", "properties": {"density": {"bar": "met", "least_change_taken_as_resolved": "12%"}, "Young's modulus": {"bar": "missed, with an error in a change of 21% (23% among films), against a bar of 11% and 64% for predicting no change", "least_change_taken_as_resolved": "26%"}, "refractive index": {"bar": "missed, with an error in a change of 4.1% among films, against a bar of 3.5% and 19% for predicting no change", "least_change_taken_as_resolved": "7%"}, "dielectric constant κ": {"bar": "missed, with an error in a change of 37% (45% among films), against a bar of 15% and 90% for predicting no change", "least_change_taken_as_resolved": "57%"}, "Tauc gap": {"bar": "missed, with an error in a change of 23%, against a bar of 9% and 39% for predicting no change", "least_change_taken_as_resolved": "26%"}, "mean bond length": {"bar": "missed, with an error in a change of 2.7% among films, against a bar of 2% and 22% for predicting no change", "least_change_taken_as_resolved": "4%"}, "mean coordination number": {"bar": "missed, with an error in a change of 13% (15% among films), against a bar of 10% and 69% for predicting no change", "least_change_taken_as_resolved": "17%"}}}, "atoms_in_the_cell": {"Al": 28, "La": 12, "O": 60}, "density_g_per_cm3": 4.383, "mean_coordination": 5.175, "mean_bond_length_angstrom": 2.086, "formation_energy_ev_per_atom": -3.383, "static_dielectric_constant": 13.712, "refractive_index": 1.819, "tauc_gap_ev": 5.784, "electronic_dielectric_constant": 3.243, "hse06_gap_between_levels_at_gamma_ev": 5.138, "failures": ["It gave no elastic constants. They came out unstable, which this method's noise can cause."], "structure_from_the_learned_potential": {"cubic_cell_side_angstrom": 10.874, "positions_angstrom": {"Al": [[9.802, 10.155, 2.084], [6.73, 1.095, 6.631], [8.577, 3.582, 5.329], [0.906, 2.994, 6.222], [2.201, 3.196, 1.575], [10.682, 5.556, 6.408], [3.641, 8.64, 9.146], [4.811, 2.36, 2.802], [10.281, 2.793, 0.323], [7.829, 1.118, 0.717], [10.381, 7.927, 4.573], [7.384, 9.1, 0.452], [1.113, 5.082, 3.76], [4.084, 10.227, 6.688], [3.5, 4.561, 7.297], [5.66, 0.26, 9.383], [3.651, 1.896, 5.735], [8.657, 9.728, 5.826], [7.911, 6.612, 5.258], [0.854, 8.673, 10.272], [3.294, 8.958, 1.162], [10.443, 6.993, 1.928], [7.627, 1.082, 3.75], [10.614, 2.189, 3.314], [2.127, 7.362, 6.609], [2.676, 6.14, 1.651], [5.494, 7.165, 0.188], [6.695, 4.294, 7.312]], "La": [[5.898, 7.711, 7.307], [0.701, 10.813, 6.97], [5.099, 3.683, 10.524], [4.689, 5.146, 4.447], [1.346, 5.507, 9.743], [9.083, 2.403, 8.406], [9.0, 9.682, 9.023], [5.957, 9.088, 3.692], [7.755, 4.487, 2.082], [2.413, 0.738, 10.423], [8.472, 6.048, 9.808], [1.699, 10.065, 3.73]], "O": [[6.374, 5.649, 0.258], [6.149, 6.911, 4.786], [9.311, 1.386, 10.601], [0.511, 1.844, 4.949], [9.69, 3.017, 1.926], [2.89, 4.625, 0.823], [1.577, 9.457, 0.909], [2.688, 3.107, 6.596], [3.302, 4.526, 8.998], [3.898, 7.262, 1.149], [7.337, 8.122, 9.869], [8.304, 8.339, 4.509], [4.865, 9.91, 8.31], [3.914, 9.74, 10.595], [9.317, 0.228, 7.158], [2.217, 7.74, 9.714], [10.029, 4.098, 10.017], [9.769, 4.013, 6.58], [0.67, 10.188, 9.299], [4.966, 9.166, 5.667], [7.968, 4.956, 4.458], [2.858, 8.849, 7.409], [7.382, 2.805, 6.411], [8.84, 2.316, 4.15], [1.143, 2.539, 0.32], [10.339, 9.672, 5.233], [2.793, 0.281, 5.772], [6.237, 8.288, 1.427], [6.964, 2.601, 0.775], [0.06, 0.549, 2.584], [7.009, 0.81, 8.331], [3.672, 9.525, 2.769], [9.029, 6.304, 1.193], [0.5, 2.137, 7.741], [2.668, 5.785, 3.35], [9.658, 6.784, 5.81], [5.444, 4.006, 2.526], [1.324, 7.983, 5.15], [0.96, 4.639, 5.427], [7.405, 5.868, 6.945], [10.687, 6.233, 3.506], [7.137, 3.982, 8.941], [5.002, 1.027, 6.469], [7.453, 0.116, 5.25], [3.424, 6.162, 6.477], [0.931, 6.299, 7.514], [4.838, 7.356, 9.409], [1.075, 6.618, 1.101], [3.527, 2.034, 1.582], [6.822, 10.724, 10.77], [10.333, 7.691, 9.772], [5.985, 1.169, 3.253], [7.92, 8.815, 7.148], [4.481, 1.509, 9.705], [9.092, 9.472, 0.645], [8.266, 0.251, 2.333], [1.116, 3.502, 2.927], [3.928, 2.722, 4.266], [5.103, 4.198, 6.697], [10.493, 8.636, 2.787]]}}, "structure_relaxed_by_dft": {"cubic_cell_side_angstrom": 10.862, "positions_angstrom": {"Al": [[9.801, 10.143, 2.084], [6.725, 1.09, 6.627], [8.58, 3.578, 5.324], [0.917, 2.981, 6.208], [2.202, 3.197, 1.579], [10.669, 5.553, 6.411], [3.627, 8.63, 9.128], [4.809, 2.355, 2.798], [10.266, 2.788, 0.321], [7.819, 1.11, 0.719], [10.355, 7.923, 4.569], [7.382, 9.086, 0.484], [1.111, 5.084, 3.758], [4.073, 10.216, 6.675], [3.498, 4.56, 7.288], [5.646, 0.243, 9.384], [3.649, 1.895, 5.727], [8.641, 9.722, 5.826], [7.907, 6.611, 5.258], [0.839, 8.668, 10.258], [3.307, 8.95, 1.146], [10.429, 6.988, 1.931], [7.629, 1.088, 3.747], [10.612, 2.185, 3.311], [2.13, 7.358, 6.599], [2.691, 6.141, 1.645], [5.515, 7.176, 0.156], [6.691, 4.284, 7.299]], "La": [[5.848, 7.682, 7.273], [0.686, 10.797, 6.943], [5.099, 3.684, 10.519], [4.686, 5.149, 4.435], [1.346, 5.49, 9.748], [9.069, 2.395, 8.395], [8.955, 9.669, 9.022], [5.961, 9.102, 3.692], [7.759, 4.489, 2.076], [2.402, 0.747, 10.41], [8.449, 6.037, 9.788], [1.708, 10.031, 3.714]], "O": [[6.371, 5.643, 0.263], [6.152, 6.902, 4.771], [9.297, 1.38, 10.585], [0.517, 1.838, 4.938], [9.674, 3.008, 1.924], [2.897, 4.621, 0.826], [1.588, 9.447, 0.903], [2.689, 3.106, 6.593], [3.292, 4.527, 8.987], [3.905, 7.258, 1.117], [7.276, 8.092, 9.898], [8.311, 8.323, 4.499], [4.857, 9.897, 8.292], [3.933, 9.73, 10.571], [9.285, 0.208, 7.152], [2.204, 7.738, 9.703], [10.007, 4.094, 10.003], [9.743, 4.022, 6.594], [0.657, 10.172, 9.274], [4.936, 9.146, 5.647], [7.974, 4.951, 4.452], [2.852, 8.841, 7.398], [7.377, 2.798, 6.401], [8.848, 2.308, 4.151], [1.142, 2.554, 0.318], [10.315, 9.67, 5.223], [2.783, 0.283, 5.768], [6.222, 8.281, 1.448], [6.954, 2.592, 0.78], [0.074, 0.549, 2.572], [6.996, 0.802, 8.334], [3.679, 9.521, 2.753], [9.019, 6.297, 1.194], [0.5, 2.133, 7.727], [2.665, 5.793, 3.347], [9.65, 6.786, 5.82], [5.441, 4.003, 2.528], [1.319, 7.979, 5.147], [0.947, 4.627, 5.42], [7.395, 5.862, 6.946], [10.666, 6.23, 3.511], [7.125, 3.974, 8.932], [4.996, 1.024, 6.459], [7.441, 0.116, 5.241], [3.436, 6.163, 6.468], [0.949, 6.284, 7.508], [4.818, 7.334, 9.373], [1.078, 6.612, 1.108], [3.524, 2.034, 1.582], [6.821, 10.699, 10.759], [10.305, 7.676, 9.754], [5.987, 1.169, 3.254], [7.885, 8.792, 7.132], [4.469, 1.501, 9.693], [9.092, 9.448, 0.652], [8.262, 0.243, 2.331], [1.112, 3.505, 2.926], [3.92, 2.719, 4.257], [5.099, 4.19, 6.688], [10.486, 8.627, 2.785]]}}, "run_times": ["melt and quench on the learned potential PET-MAD-S 1.6 (with VASP's single points, to correct its pressure), 6 runs (100 atoms): 5,888 to 8,168 s each on 4 vCPUs (AMD EPYC).", "r²SCAN+rVV10 relaxation in VASP, 6 runs (100 atoms): 204 to 1,086 s each on 16 vCPUs (AMD EPYC, Intel Xeon).", "r²SCAN response to a field in VASP, 4 runs (100 atoms): 773 to 2,536 s each on 16 vCPUs (AMD EPYC, Intel Xeon).", "r²SCAN+rVV10 force constants in VASP, 4 runs (100 atoms): 565 to 877 s each on 16 vCPUs (AMD EPYC, Intel Xeon).", "r²SCAN+rVV10 elastic constants in VASP, 5 runs (100 atoms): 824 to 1,664 s each on 16 vCPUs (AMD EPYC, Intel Xeon).", "HSE06 levels in VASP, 4 runs (100 atoms): 217 to 253 s each on 16 vCPUs (AMD EPYC, Intel Xeon).", "r²SCAN optical spectrum in VASP, 4 runs (100 atoms): 482 to 874 s each on 16 vCPUs (AMD EPYC, Intel Xeon).", "r²SCAN+rVV10 elastic constants in VASP, with no result: 1,528 s on 16 vCPUs (AMD EPYC)."]}